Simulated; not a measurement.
{"formula": "La2Pt3SnSi4", "space_group": "P-4m2", "property": "electric field gradients and quadrupole couplings", "method": {"name": "r²SCAN", "program": "dft", "known_error": "These runs use's own PAW data, which differ from the ground state's."}, "notes": ["The gradients are for atoms at rest. Vzz is the tensor's principal value of largest size. A coupling is the size of eQVzz/h, for the isotope's tabulated quadrupole moment Q (Stone, IAEA, INDC(NDS)-0833, 2021). A site's number counts its element's sites in the structure's order.", "Spin–orbit coupling is left out, which can move the gradients at and beside Pt and Sn. In our tests it moved some heavy elements' by next to nothing, and Bi's in Bi₂Se₃ by over half.", "The remaining notes are on the crystal's structure and ground state.", "r²SCAN puts grey tin, the reference for Sn, about 0.1 eV per atom too far below white tin, the metal (against the real difference in Mehl et al., arXiv:2010.07168). So a metal's formation energy can be about 0.1 eV too high for each Sn atom, as our fit to measured intermetallics also finds, with a wide scatter. That changes its energy above the hull only where elemental Sn is a competing phase."], "caution": "Some of these results are doubtful; see the notes after them.", "structure": {"cell": {"a": 4.331, "c": 10.204}, "sites": [["La", "2g", 0, 0.5, 0.262], ["Pt", "1a", 0, 0, 0], ["Pt", "2g", 0, 0.5, 0.614], ["Sn", "1b", 0.5, 0.5, 0], ["Si", "1c", 0.5, 0.5, 0.5], ["Si", "1d", 0, 0, 0.5], ["Si", "2g", 0, 0.5, 0.8496]], "relaxed_in": "r²SCAN", "starting_structure": "a calculated one from the Alexandria database"}, "values": {"sites": {"La": {"Vzz_1e21_V_per_m2": -4.72, "asymmetry": 0.99, "isotope": "139La", "quadrupole_coupling_size_MHz": 23.5, "highest_NQR_line_MHz": 4.51}, "Pt1": {"Vzz_1e21_V_per_m2": -19.0, "asymmetry": 0.0, "Vzz_axis": "along c"}, "Pt2": {"Vzz_1e21_V_per_m2": 3.29, "asymmetry": 0.41, "Vzz_axis": "at right angles to c"}, "Sn": {"Vzz_1e21_V_per_m2": -18.3, "asymmetry": 0.0}, "Si1": {"Vzz_1e21_V_per_m2": -2.66, "asymmetry": 0.0}, "Si2": {"Vzz_1e21_V_per_m2": -3.26, "asymmetry": 0.0}, "Si3": {"Vzz_1e21_V_per_m2": 2.35, "asymmetry": 0.14}}}, "ground_state": {"method": "r²SCAN", "program": "dft", "energy_above_hull_meV_per_atom": 52, "magnetic_order": "none"}, "notes_on_the_results": {"notes": ["By Löwdin's projections in the DFT code, Pt1's d orbitals hold 9.03 electrons, and dxy + dx²−y² − (dxz + dyz)/2 − dz² is +0.04, with z along the axis of Vzz; Pt2's d orbitals hold 8.89 electrons, and dxy + dx²−y² − (dxz + dyz)/2 − dz² is +0.03, with z along the axis of Vzz. These counts move charge from anions to cations, so they compare only between sites with like neighbours, and to about 0.03 electron. A positive imbalance makes Vzz more positive, but uneven p orbitals, which aren't counted, often outweigh it.", "The gradient at Pt1 and Pt2 is what is left of large parts that cancel.", "At La, Sn, Si1, Si2 and Si3, a coarser mesh of k-points may change the gradient by up to a quarter, or by 0.04 × 10²¹ V/m² where it is small.", "We haven't compared a gradient at Pt1 and Pt2 with measurement, so the known error doesn't cover it.", "Where the asymmetry is near 1, Vzz's sign and axis say little."]}, "run_times": {"this_property": ["r²SCAN single point with electric field gradients (10 atoms, 2,048 k-points): 2.2 min on 4 vCPUs (Intel Xeon).", "r²SCAN single point with electric field gradients on a coarser k-mesh as a check (10 atoms, 968 k-points): 71 s on 4 vCPUs (Intel Xeon).", "r²SCAN single point (10 atoms, 486 k-points): 20 s on 4 vCPUs (AMD EPYC).", "Together these used 15 vCPU-minutes."]}}